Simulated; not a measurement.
{"formula": "La2IrAu", "space_group": "P2_1/m", "property": "Bader charges", "method": {"name": "r²SCAN, with Bader's analysis of the density", "program": "our DFT code", "known_error": "In our tests on over 100 crystals, our DFT code's and VASP's mean charges of an element differed by 0.01 e in the median, and by about 0.3 e at most, in perchlorates, where our DFT code's match a calculation with all the electrons."}, "notes": ["A Bader charge is not an oxidation state: in a salt it's usually smaller, and in an alloy it also counts how the atoms share the space.", "Our own script averages the atoms' charges, and gives any maximum of the density on a bond between two like atoms of a non-metal or metalloid to those atoms.", "Electrons between the atoms, as in an electride, count as an atom's unless the density has a maximum there.", "The values leave out spin–orbit coupling."], "values": {"mean_charges_e": {"La": 1.44, "Ir": -1.66, "Au": -1.21}, "mean_basin_volumes_Å3": {"La": 22.5, "Ir": 29.5, "Au": 29.8}}, "structure": {"cell": {"a": 6.307, "b": 4.293, "c": 8.227, "beta": 110.56}, "sites": [["La", "2e", 0.2202, 0.25, 0.4485], ["La", "2e", 0.2281, 0.25, 0.9144], ["Ir", "2e", 0.7, 0.25, 0.2929], ["Au", "2e", 0.6732, 0.25, 0.7917]], "relaxed_in": "r²SCAN", "starting_structure": "a calculated one from the Open Quantum Materials Database"}, "ground_state": {"method": "r²SCAN", "program": "our DFT code", "energy_above_hull_meV_per_atom": 21, "magnetic_order": "none"}, "notes_on_the_results": {"notes": ["The remaining notes are on the crystal's structure and ground state.", "The crystal lies 21 meV per atom above another structure of this formula, one from our own calculations in space group C2/m."]}, "run_times": {"this_property": ["Our DFT code, r²SCAN single point with Bader charges (8 atoms, 420 k-points): 12 s on 16 vCPUs (AMD EPYC)."]}}